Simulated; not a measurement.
{"formula": "K2La2US6", "space_group": "C2/m", "property": "altermagnetism and spin splitting", "method": {"name": "r²SCAN+rVV10", "program": "dft", "known_error": "Its classing of a given order agreed with a second analysis for all 137 antiferromagnets in our tests, so it is as sure as the calculated order and structure."}, "notes": ["These values belong to the calculated collinear order, which may well not be the real one, and another order would have others.", "In the calculated order, spins are opposed in half of the U–U pairs at 7.26 Å and in all at 7.31 Å. The real crystal's pattern can be another.", "The values leave out spin–orbit coupling.", "The remaining notes are on the crystal's structure and ground state.", "A partly filled 5f shell has several states in r²SCAN, and a calculation can end in one that is up to 0.1 eV per atom above the lowest, with another gap and another ranking of the magnetic orders.", "The moments on uranium are the spins alone, without the orbital moment, which opposes the spin and is usually as large or larger. The real moments on uranium, and their order, may be quite different, or they may vanish.", "r²SCAN puts the filled 5f levels of uranium too high and the empty ones too low, so the real gap may be much wider than r²SCAN's.", "With spin–orbit coupling a gap in r²SCAN+rVV10 is usually too narrow, so it needn't be nearer the real one than the gap without.", "r²SCAN+rVV10 can choose the wrong magnetic order, or give one to a crystal that really has none."], "caution": "The crystal's structure or ground state is in some doubt; see the notes after the results.", "structure": {"cell": {"a": 7.31, "b": 12.549, "c": 7.687, "beta": 108.55}, "sites": [["K", "4g", 0, 0.17, 0], ["La", "4h", 0, 0.3345, 0.5], ["U", "2c", 0, 0, 0.5], ["S", "4i", 0.2428, 0, 0.298], ["S", "8j", 0.2247, 0.1608, 0.702]], "relaxed_in": "r²SCAN+rVV10", "starting_structure": "a calculated one from the Alexandria database"}, "values": {"is_altermagnet": false, "largest_spin_moment_within_a_sphere_μB": 1.9}, "ground_state": {"method": "r²SCAN+rVV10", "program": "dft", "energy_above_hull_meV_per_atom": 61, "magnetic_order": "antiferromagnetic", "kind_of_order_is_decided_in_this_method": false}, "notes_on_the_results": {"notes": ["It isn't an altermagnet, since a translation takes one spin's atoms to the other's, which makes the two spins' bands the same at every k-point. None of the orders that were searched is one.", "The remaining notes are on the crystal's structure and ground state.", "The magnetic order is undecided, since the lowest states are too close to rank with confidence.", "The gap depends on the order: in r²SCAN+rVV10 and on the same k-points, another state, with a net moment of 2.0 μB per formula unit, has a gap that is 0.10 eV narrower.", "In its magnetic order, a distortion strains the crystal by up to 0.2%, which is averaged out in the structure that is given."]}}